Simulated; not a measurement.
{"formula": "K2NaLaF6", "space_group": "P2_1/c", "property": "refractive index and optical absorption", "method": {"name": "r²SCAN by independent particles, moved to HSE06's gap, without excitons, local fields, phonons or spin–orbit coupling", "program": "dft", "known_error": "In our tests on 54 crystals with direct gaps over 1.2 eV, it missed the refractive index measured below the gap by 3% on average, while Abbe numbers were about a quarter too high, and absorption near the edge was often only half the measured."}, "notes": ["r²SCAN misplaces the f levels of La, so the transitions from or to them are unreliable.", "The onsets rest on HSE06's gap, which is too narrow in such halides, and leave out excitons, which lower a real edge and so take back part of that error. In our tests on five, that gap lay from 1.5 eV under the measured edge of absorption to 0.3 above it.", "The remaining notes are on the crystal's structure and ground state.", "The gap of a halide in r²SCAN is typically 25 to 35% too narrow, by our tests."], "structure": {"cell": {"a": 6.224, "b": 6.39, "c": 10.675, "beta": 124.02}, "sites": [["K", "4e", 0.2257, 0.0527, 0.746], ["Na", "2a", 0, 0, 0], ["La", "2d", 0.5, 0, 0.5], ["F", "4e", 0.1498, 0.2055, 0.4462], ["F", "4e", 0.234, 0.7096, 0.4398], ["F", "4e", 0.3561, 0.0437, 0.2485]], "relaxed_in": "r²SCAN", "starting_structure": "a calculated one from the Alexandria database"}, "values": {"refractive_index_at_long_wavelengths": 1.43, "electronic_permittivity": 2.03, "refractive_index_at_589_nm": 1.43, "birefringence_at_long_wavelengths": 0.006, "birefringence_at_589_nm": 0.006, "abbe_number": 87, "onset_of_direct_absorption_at_1_per_μm_eV": 8.89, "onset_above_band_gap_eV": 0.28, "onset_of_direct_absorption_at_10_per_μm_eV": 9.3, "direct_absorption_at_589_nm_per_μm": 0, "efficiency_of_an_ideal_solar_cell_0.5_μm_thick_by_direct_absorption_percent": 0.0}, "ground_state": {"method": "r²SCAN", "program": "dft", "energy_above_hull_meV_per_atom": 76, "magnetic_order": "none"}, "notes_on_the_results": {"notes": ["Every transition is moved up by 1.27 eV, which makes the least direct gap 8.62 eV, as in HSE06. That is also its band gap.", "The transition across r²SCAN's least direct gap, at Γ, is weak: its Kane energy 2|p|²/m is 0.04 eV, as a mean over polarisations. The first transition at that point whose mean Kane energy is 1 eV or more lies 0.24 eV higher.", "Some polarisation reaches 1 per μm at 8.85 eV, and at 8.96 eV all of them do, a spread of 0.11 eV. The first polarisation lies nearly perpendicular to the ab plane and the last along b, 90° apart.", "Up to 16 eV, the mean ε₂, smoothed by 0.1 eV, has peaks of 3.6 at 10.7 eV, 1.8 at 12.8 eV and 1.8 at 15.0 eV."]}, "run_times": {"this_property": ["HSE06 single point with band energies (20 atoms, 18 k-points, bands at 8 k-points): 20 s on 16 vCPUs (Intel Xeon).", "r²SCAN single point with independent-particle optics (20 atoms, 60 k-points, 185 bands, k·p interpolation between the k-points): 4.0 min on 4 vCPUs (Intel Xeon).", "r²SCAN single point with independent-particle optics (20 atoms, 60 k-points, 1 k-point for the optics, 75 empty bands): 52 s on 4 vCPUs (Intel Xeon).", "Together these used 25 vCPU-minutes."]}}